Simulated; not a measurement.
{"formula": "CsTlAg2Cl4", "space_group": "I222", "property": "refractive index and optical absorption", "method": {"name": "r²SCAN with spin–orbit coupling, by independent particles, with the shift that would give HSE06's gap without the coupling, and without excitons, local fields or phonons", "program": "dft", "known_error": "In our tests it missed 15 measured gaps of compounds of Tl, Pb or Bi by 0.4 eV on average, mostly too low, and eight refractive indices were 4% too high."}, "notes": ["Each transition is smeared by 0.1 eV, which limits how well an onset is placed.", "In our tests on five halides of Tl or Pb, HSE06's gap with the coupling was 0.4 to 1.0 eV narrower than the measured one.", "The remaining notes are on the crystal's structure and ground state.", "r²SCAN+rVV10 puts Cu's and Ag's filled d levels too high, so such a compound's gap is typically 1 to 2 eV too narrow, and can close."], "structure": {"cell": {"a": 7.566, "b": 7.807, "c": 8.001}, "sites": [["Cs", "2a", 0, 0, 0], ["Tl", "2c", 0, 0, 0.5], ["Ag", "4j", 0, 0.5, 0.192], ["Cl", "8k", 0.2274, 0.2903, 0.7776]], "relaxed_in": "r²SCAN+rVV10", "starting_structure": "a calculated one from the Alexandria database"}, "values": {"refractive_index_at_long_wavelengths": 1.9, "electronic_permittivity": 3.62, "refractive_index_at_589_nm": 1.96, "refractive_index_at_589_nm_by_polarisation": {"along a": 1.98, "along b": 1.97, "along c": 1.92}, "birefringence_at_long_wavelengths": 0.06, "birefringence_at_589_nm": 0.06, "abbe_number": 22, "onset_of_direct_absorption_at_1_per_μm_eV": 3.99, "onset_above_band_gap_eV": 0.66, "onset_of_direct_absorption_at_10_per_μm_eV": 4.54, "direct_absorption_at_589_nm_per_μm": 0, "efficiency_of_an_ideal_solar_cell_0.5_μm_thick_by_direct_absorption_percent": 0.1}, "ground_state": {"method": "r²SCAN+rVV10", "program": "dft", "energy_above_hull_meV_per_atom": 56, "magnetic_order": "none"}, "notes_on_the_results": {"notes": ["Every transition is moved up by 0.90 eV, which without the coupling would make the least direct gap 4.03 eV, as in HSE06. The coupling narrows r²SCAN's least direct gap by 0.23 eV, to 2.89 eV, which the shift makes 3.80 eV. It narrows r²SCAN's band gap by 0.01 eV, and the same change turns the 3.34 eV in HSE06 into 3.33 eV.", "Some polarisation reaches 1 per μm at 3.96 eV, and at 4.06 eV all of them do, a spread of 0.09 eV. By axis, it is first reached at 4.06 eV along a, 3.98 eV along b and 3.96 eV along c.", "Up to 11 eV, the mean ε₂, smoothed by 0.1 eV, has peaks of 3.7 at 7.6 eV and 3.2 at 10.1 eV.", "Without the coupling, by the same functional and shift, absorption would reach 1 per μm at 4.04 eV, which is 0.70 eV above its band gap of 3.34 eV; the index at 589 nm would be 1.94; the Abbe number would be 23.6; a film's efficiency would be 0.0%."]}, "run_times": {"this_property": ["r²SCAN single point, 2 runs (8 atoms): 7 s (45 k-points) and 29 s (192 k-points) on 4 vCPUs.", "r²SCAN single point with band energies, 2 runs (8 atoms, 45 k-points): 9 s (bands at 16 k-points) and 13 s (bands at 51 k-points) on 4 vCPUs (AMD EPYC).", "HSE06 single point with band energies (8 atoms, 45 k-points, bands at 2 k-points): 16 s on 16 vCPUs (Intel Xeon).", "r²SCAN+SOC single point with band energies (8 atoms, 45 k-points, with a search for the band edges over many further k-points): 24 s on 16 vCPUs (Intel Xeon).", "r²SCAN+SOC single point with independent-particle optics (8 atoms, 4×4×4 k-mesh, 16×16×16 k-mesh for the optics, 172 bands): 14 min on 16 vCPUs (Intel Xeon).", "r²SCAN single point with independent-particle optics (8 atoms, 4×4×4 k-mesh, 16×16×16 k-mesh for the optics, 86 bands): 86 s on 16 vCPUs (Intel Xeon).", "r²SCAN single point with independent-particle optics (8 atoms, 72 k-points, 36-point k-mesh for the optics, 86 bands, k·p interpolation between the k-points): 51 s on 4 vCPUs (AMD EPYC).", "Together these used 4.4 vCPU-hours."]}}